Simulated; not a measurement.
{"formula": "La2S3", "space_group": "Pnma", "property": "band gap under pressure", "method": {"name": "r²SCAN+rVV10, from cells of slightly less and more volume with the shape and atoms relaxed, at 0 K", "program": "dft", "known_error": "In our tests of r²SCAN on nine mostly stiff crystals without moments, the gap's dE/d ln V was on average 1.0 eV from the measured one and its dE/dP 7 meV per GPa, though a soft crystal's error per GPa can be many times that."}, "notes": ["The remaining notes are on the crystal's structure and ground state.", "The gap in r²SCAN+rVV10 is typically 20 to 30% too narrow, by our tests."], "caution": "The crystal's structure or ground state is in some doubt; see the notes after the results.", "structure": {"cell": {"a": 7.587, "b": 4.15, "c": 15.844}, "sites": [["La", "4c", 0.145, 0.25, 0.2045], ["La", "4c", 0.2645, 0.25, 0.9558], ["S", "4c", 0.0103, 0.25, 0.3903], ["S", "4c", 0.1462, 0.25, 0.7802], ["S", "4c", 0.3714, 0.25, 0.567]], "relaxed_in": "r²SCAN+rVV10", "starting_structure": "a measured one from the Crystallography Open Database"}, "values": {"gap_slope_with_pressure_meV_per_GPa": -30.8, "gap_slope_with_log_volume_eV": 2.36, "least_direct_gap_slope_with_log_volume_eV": 2.36, "hydrostatic_bulk_modulus_GPa": 76.4}, "ground_state": {"method": "r²SCAN+rVV10", "program": "dft", "energy_above_hull_meV_per_atom": 0, "band_gap_eV": 1.28, "magnetic_order": "none"}, "notes_on_the_results": {"notes": ["With 2% less and more volume (steps of 0.02 in ln V), and the shape and atoms relaxed, the pressure changes by +1.59 and −1.46 GPa, which is a bulk modulus of 76.4 GPa. Each 1% of volume changes a by 0.40%, b by 0.24% and c by 0.36%.", "The r²SCAN+rVV10 gap changes by −48 meV when squeezed and by +47 meV when stretched, so dE/d ln V is 2.36 eV and dE/dP is −30.8 meV per GPa.", "The gap stays direct, so the least direct gap has nearly the same slope.", "The remaining notes are on the crystal's structure and ground state.", "Learned potentials relaxed some other structures of this formula and put them higher, and DFT didn't calculate them, so one may still be lower."]}, "run_times": {"this_property": ["r²SCAN+rVV10 relaxation in a fixed cell, 6 runs (20 atoms, 80 k-points): from 20 s (3 steps) to 28 s (4 steps) on 16 vCPUs (AMD EPYC), summing to 2.4 min.", "r²SCAN+rVV10 single point with band energies, 3 runs (20 atoms): from 10 s (24 k-points, bands at 26 k-points) to 12 s (24 k-points, bands at 34 k-points) on 16 vCPUs (AMD EPYC), summing to 33 s.", "Together these used 47 vCPU-minutes."]}}